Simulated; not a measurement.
{"formula": "Mn4Pt15Sn", "space_group": "P4/mmm", "property": "electric field gradients and quadrupole couplings", "method": {"name": "r²SCAN", "program": "dft", "known_error": "These runs use the DFT code's usual PAW data, as the ground state did."}, "notes": ["The gradients are for atoms at rest. Vzz is the tensor's principal value of largest size. A site's number counts its element's sites in the structure's order.", "Spin–orbit coupling is left out, which can move the gradients at and beside Pt and Sn. In our tests it moved some heavy elements' by next to nothing, and Bi's in Bi₂Se₃ by over half.", "The gradients are those of the magnetic state, whose order, uneven filling of the orbitals or slight distortion can give a site a gradient or an asymmetry that the structure's symmetry forbids. Where it makes a site's atoms differ, the largest is given.", "The remaining notes are on the crystal's structure and ground state.", "r²SCAN can give a metal moments that are too large, or that the real one lacks, and can choose the wrong order."], "caution": "Some of these results are doubtful; see the notes after them.", "values": {"sites": {"Mn1": {"Vzz_1e21_V_per_m2": null}, "Mn2": {"Vzz_1e21_V_per_m2": null}, "Pt1": {"Vzz_1e21_V_per_m2": -14.7, "asymmetry": 0.0, "Vzz_axis": "along c"}, "Pt2": {"Vzz_1e21_V_per_m2": -2.73, "asymmetry": 0.04, "Vzz_axis": "at right angles to c"}, "Pt3": {"Vzz_1e21_V_per_m2": -3.41, "asymmetry": 0.0, "Vzz_axis": "along c"}, "Pt4": {"Vzz_1e21_V_per_m2": -2.33, "asymmetry": 0.0, "Vzz_axis": "along c"}, "Pt5": {"Vzz_1e21_V_per_m2": -9.7, "asymmetry": 0.29, "Vzz_axis": "at right angles to c"}, "Pt6": {"Vzz_1e21_V_per_m2": -2.61, "asymmetry": 0.38, "Vzz_axis": "at right angles to c"}, "Sn": {"Vzz_1e21_V_per_m2": 2.28, "asymmetry": 0.0}}}, "structure": {"cell": {"a": 3.932, "c": 19.696}, "sites": [["Mn", "2g", 0, 0, 0.2044], ["Mn", "2g", 0, 0, 0.4014], ["Pt", "1c", 0.5, 0.5, 0], ["Pt", "2e", 0, 0.5, 0.5], ["Pt", "2h", 0.5, 0.5, 0.2037], ["Pt", "2h", 0.5, 0.5, 0.4014], ["Pt", "4i", 0, 0.5, 0.1054], ["Pt", "4i", 0, 0.5, 0.3028], ["Sn", "1a", 0, 0, 0]], "relaxed_in": "r²SCAN", "starting_structure": "a guess, made by putting other elements into another crystal's structure, and relaxing or resizing it with learned potentials"}, "ground_state": {"method": "r²SCAN", "program": "dft", "energy_above_hull_meV_per_atom": 6, "magnetic_order": "ferromagnetic", "kind_of_order_is_decided_in_this_method": false}, "notes_on_the_results": {"notes": ["In 10²¹ V/m², Vzz comes out as −0.19 (asymmetry 0.00) at Mn1 and under 0.005 in size at Mn2. That isn't given as a value, since it changes much with the k-points.", "At Pt3, a coarser mesh of k-points changes the gradient by 6%.", "By Löwdin's projections in the DFT code, Pt1's d orbitals hold 9.08 electrons, and dxy + dx²−y² − (dxz + dyz)/2 − dz² is 0.00, with z along the axis of Vzz; Pt3's d orbitals hold 9.00 electrons, and dxy + dx²−y² − (dxz + dyz)/2 − dz² is +0.10, with z along the axis of Vzz; Pt5's d orbitals hold 9.03 electrons, and dxy + dx²−y² − (dxz + dyz)/2 − dz² is +0.06, with z along the axis of Vzz. These counts move charge from anions to cations, so they compare only between sites with like neighbours, and to about 0.03 electron. A positive imbalance makes Vzz more positive, but uneven p orbitals, which aren't counted, often outweigh it.", "The gradient at Pt1, Pt2, Pt3, Pt4, Pt5 and Pt6 is what is left of large parts that cancel.", "At Sn, a coarser mesh of k-points may change the gradient by up to a quarter, or by 0.04 × 10²¹ V/m² where it is small.", "We haven't compared a gradient at Pt1, Pt2, Pt3, Pt4, Pt5 and Pt6 with measurement, so the known error doesn't cover it.", "The remaining notes are on the crystal's structure and ground state.", "The magnetic order is undecided, since the lowest states are too close to rank with confidence."]}, "run_times": {"this_property": ["r²SCAN single point with electric field gradients (20 atoms, 676 k-points, spin-polarised): 2.5 min on 16 vCPUs (Intel Xeon).", "r²SCAN single point with electric field gradients on a coarser k-mesh as a check (20 atoms, 324 k-points, spin-polarised): 1.7 min on 16 vCPUs (Intel Xeon).", "r²SCAN single point (20 atoms, 784 k-points, spin-polarised): 3.8 min on 16 vCPUs (Intel Xeon).", "Together these used 2.1 vCPU-hours."]}}